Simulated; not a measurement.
{"formula": "Ba2CdAmO6", "space_group": "Fm-3m", "property": "Bader charges", "method": {"name": "r²SCAN, with Bader's analysis of the density", "program": "our DFT code", "known_error": "In our tests on over 100 crystals, our DFT code's and VASP's mean charges of an element differed by 0.01 e in the median, and by about 0.3 e at most, in perchlorates, where our DFT code's match a calculation with all the electrons."}, "notes": ["Sites are numbered by element in the order of the structure's list, and are given only where an element's atoms differ by 0.05 e or more.", "A range is over the atoms of one site, which the magnetic order or its distortion makes unlike.", "A Bader charge is not an oxidation state: in a salt it's usually smaller, and in an alloy it also counts how the atoms share the space.", "Our own script averages the atoms' charges, and gives any maximum of the density on a bond between two like atoms of a non-metal or metalloid to those atoms.", "The values leave out spin–orbit coupling.", "The remaining notes are on the crystal's structure and ground state.", "Nearly all the compounds of Am from which the hull is built are copies of like elements' compounds, so a missing competing phase is likelier than usual.", "A partly filled 5f shell has several states in r²SCAN, and a calculation can end in one that is up to 0.1 eV per atom above the lowest, with another gap and another ranking of the magnetic orders. In our tests against measurement, r²SCAN bound trivalent americium too weakly, by about 0.8 eV for each Am atom, and tetravalent by 0.4. So it can make americium divalent where it really isn't.", "r²SCAN puts the filled 5f levels of americium too high and the empty ones too low, so the real gap may be much wider than r²SCAN's, as it was by 1.5 to 2 eV in our tests of three dioxides.", "With spin–orbit coupling a gap in r²SCAN is usually too narrow, so it needn't be nearer the real one than the gap without.", "r²SCAN can choose the wrong magnetic order, or give one to a crystal that really has none."], "caution": "The crystal's structure or ground state is in some doubt; see the notes after the results.", "values": {"mean_charges_e": {"Ba": 1.61, "Cd": 1.36, "Am": 2.47, "O": -1.18}, "charges_of_unlike_sites_e": {"O": {"from": -1.24, "to": -1.15}}, "mean_basin_volumes_Å3": {"Ba": 23.9, "Cd": 13.1, "Am": 13.1, "O": 14.0}}, "structure": {"cell": {"a": 8.578}, "sites": [["Ba", "8c", 0.25, 0.25, 0.25], ["Cd", "4a", 0, 0, 0], ["Am", "4b", 0.5, 0.5, 0.5], ["O", "24e", 0.2607, 0, 0]], "relaxed_in": "r²SCAN", "starting_structure": "a guess, made by putting other elements into another crystal's structure, with its cell estimated from like compounds, by learned potentials and a fit to DFT's volumes"}, "ground_state": {"method": "r²SCAN", "program": "our DFT code", "energy_above_hull_meV_per_atom": 0, "magnetic_order": "antiferromagnetic"}, "notes_on_the_results": {"notes": ["The remaining notes are on the crystal's structure and ground state.", "The ground state's moments on americium are the spins alone, without the orbital moments that spin–orbit coupling brings. The real moments on americium, and their order, may be quite different, or they may vanish.", "A distortion to a lower symmetry strains the crystal by up to 0.7% and shifts atoms by up to 0.05 Å, which is averaged out in the structure that is given."]}, "run_times": {"this_property": ["Our DFT code, r²SCAN single point with Bader charges (20 atoms, 108 k-points, spin-polarised): 2.0 min on 4 vCPUs (Intel Xeon)."]}}